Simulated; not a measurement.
{"formula": "CaIn2O4", "space_group": "Fd-3m", "property": "point defect", "of": {"defect": "interstitial H"}, "method": {"name": "r²SCAN supercell at one k-point, searched from several starting structures in PBEsol, corrected for its size, and set against HSE06's band edges", "program": "VASP 6.6.1, with our DFT code for the band edges and the permittivity, and pydefect 0.10.1 for the correction", "known_error": "Hydrogen's levels were 0.07 eV from measured ones on average in eight semiconductors, though in wide gaps it came out deep where a shallow state is also seen; formation energies were 0.5 eV off for Schottky and Frenkel pairs, nearly all in halides, and a like calculation of neutral oxygen vacancies was 0.8 eV off."}, "notes": ["Charges from +1 to −1 were calculated, in a supercell of 84 atoms whose images lie 11.4 Å apart. There, at one mean-value k-point, away from Γ, VASP relaxed ten defect structures with PBEsol, and then, with r²SCAN, the best at each charge that the defect held. A relaxation stops, often at its first step in the second functional, once it is predicted to gain under 4 meV more in the first or 8 meV in the second, and that gain is counted. One that runs out of steps may have up to 50 meV left. The size correction (after Kumagai and Oba) uses a static permittivity of 9.3.", "Only its likeliest places were calculated, so a lower one may have been missed. Only the nearest neighbours are listed, so longer bonds may be left out. HSE06 often makes so wide a gap too narrow, by a few tenths of an eV or, in the widest, by over 2 eV, so levels may lie further from one edge or both than is given, and one just inside the true gap may be missed. The edges' error also passes into the formation energies of charged states, and of those with a shallow or localised carrier.", "The remaining notes are on the crystal's structure and ground state.", "The gap in r²SCAN is typically 20 to 30% too narrow, by our tests."], "caution": "The crystal's structure or ground state is in some doubt; see the notes after the results.", "values": {"host_band_gap_eV": 3.56, "stable_charges": [1, 0], "transition_levels": [{"charges": "+1/0", "above_valence_band_eV": 3.51, "below_conduction_band_eV": 0.05, "kind": "shallow donor"}], "formation_energy_with_fermi_level_at_valence_band_top_eV": {"+1": -1.45, "0": 2.06, "-1": 6.36}, "formation_energy_with_fermi_level_in_mid_gap_eV": 0.33, "growth_for_these_energies": {"favours_the_defect": "most", "chemical_potentials_from_elements_at_0_K_eV": {"H": -0.71}, "in_equilibrium_with": ["H₂ gas at 1000 K and 1 bar"]}}, "structure": {"origin_choice": 2, "cell": {"a": 9.28}, "sites": [["Ca", "8a", 0.125, 0.125, 0.125], ["In", "16d", 0.5, 0.5, 0.5], ["O", "32e", 0.264, 0.264, 0.264]], "relaxed_in": "r²SCAN", "starting_structure": "a calculated one from the Materials Project"}, "ground_state": {"method": "r²SCAN", "program": "our DFT code", "energy_above_hull_meV_per_atom": 16, "magnetic_order": "none"}, "notes_on_the_results": {"notes": ["Aligned by the mean electrostatic potential, HSE06's valence-band top lies 0.69 eV below r²SCAN's, and its conduction-band bottom 0.23 eV above r²SCAN's, whose gap is 2.64 eV with the supercell's settings. Unless it is said below, a deep level stays put while those edges move, so its depth changes by that edge's shift.", "The level (+1/0) is shallow: no deeper state of its electron was found by a search that began in PBEsol, and a hydrogen-like model with a calculated band mass of 0.32 free-electron masses binds it by roughly 0.05 eV. No negative state was found to be stable in the gap (though the crossing (+1/−1) lies only 0.34 eV inside the conduction band).", "At a charge of +1, it has 1 O at 0.98 Å.", "At a charge of −1 it or the atoms near it can rearrange, but the best such structure that was found misses being stable by 0.74 eV where it comes nearest: it has 2 Ca at 1.96 Å and 2 O at 2.39 Å.", "H₂ is taken as no richer than at 1000 K and 1 bar, and all else is at 0 K. Steam and hydrogen's other gaseous compounds are counted only as solids at 0 K, so in a crystal that hydrogen reduces easily the true formation energy is higher. With the Fermi level less than 1.45 eV above the valence-band top its energy is below zero, so it would form until it had pushed the Fermi level back.", "The remaining notes are on the crystal's structure and ground state.", "The crystal lies 16 meV per atom above another structure of this formula, one built by analogy with a form of SrIn₂O₄, in space group Pnma."]}, "run_times": {"this_property": ["Our DFT code, r²SCAN single point (14 atoms, 4×4×4 k-mesh): 6 s on 4 vCPUs (Intel Xeon).", "Our DFT code, HSE06 single point with band energies (14 atoms, 4×4×4 k-mesh, bands at 1 k-point): 21 s on 16 vCPUs (Intel Xeon).", "Our DFT code, r²SCAN single point with band energies (14 atoms, 5×5×5 k-mesh, bands at 4 k-points): 4 s on 4 vCPUs (Intel Xeon 6975P-C).", "Our DFT code, r²SCAN DFPT Γ-point phonons, permittivity and Born charges with their ground state (14 atoms, 4×4×4 k-mesh, further k-points of its own for the field's response): 55 s on 4 vCPUs (Intel Xeon 6975P-C).", "pydefect, finite-size charge corrections, 12 runs: 2 to 4 s each on 4 vCPUs (AMD EPYC), summing to 35 s.", "Its runs, timed or not, include those on the perfect crystal, and any on an element, but not those behind its hull of competing phases."]}}